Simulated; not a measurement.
{"formula": "La5IrGe2N", "space_group": "Cmc2_1", "property": "magnetic moments under pressure", "method": {"name": "r²SCAN, from cells of slightly less and more volume with the shape and atoms relaxed, at 0 K", "program": "dft", "known_error": "In our tests of r²SCAN on three strongly magnetic metals, the net moment's fall with pressure was within 12% of the measured one in two of them, but three times too small in YFe₂, and in 29 crystals whose d ln m/d ln V was 1 or more, another meta-GGA found no magnetic order in half, and typically differed by a factor of two in the rest."}, "notes": ["The values leave out spin–orbit coupling."], "caution": "Some of these results are doubtful; see the notes after them.", "values": {"log_moment_slope_with_log_volume": 8.37, "hydrostatic_bulk_modulus_GPa": 57.0}, "structure": {"cell": {"a": 4.69, "b": 17.943, "c": 11.038}, "sites": [["La", "4a", 0, 0.0268, 0], ["La", "4a", 0, 0.2636, 0.2768], ["La", "4a", 0, 0.3322, 0.5803], ["La", "4a", 0, 0.361, 0.97], ["La", "4a", 0, 0.4721, 0.2446], ["Ir", "4a", 0, 0.186, 0.9118], ["Ge", "4a", 0, 0.0917, 0.2779], ["Ge", "4a", 0, 0.1447, 0.6758], ["N", "4a", 0, 0.5001, 0.033]], "relaxed_in": "r²SCAN", "starting_structure": "a calculated one from the Alexandria database"}, "ground_state": {"method": "r²SCAN", "program": "dft", "energy_above_hull_meV_per_atom": 26, "magnetic_order": "ferromagnetic", "kind_of_order_is_decided_in_this_method": false}, "notes_on_the_results": {"notes": ["With 2% less and more volume (steps of 0.02 in ln V), and the shape and atoms relaxed, in the same magnetic order, the pressure changes by +1.19 and −1.09 GPa, which is a bulk modulus of 57.0 GPa. Each 1% of volume changes a by 0.06%, b by 0.26% and c by 0.67%.", "The integral of the spin density's size, which is 0.08 μB per atom, changes by −20.60% when squeezed and by +12.88% when stretched, so d ln m/d ln V is 8.37. The net moment changes by −0.126 and +0.077 μB per formula unit.", "Its elastic constants didn't settle whether the structure is mechanically stable, and these results are for it with its symmetry kept.", "The remaining notes are on the crystal's structure and ground state.", "The magnetic order is undecided, since the lowest states are too close to rank with confidence. DFT often gives a metal weak moments that the real one lacks, so this one's may not be real."]}, "run_times": {"this_property": ["r²SCAN relaxation in a fixed cell, 6 runs (18 atoms, 270 k-points, spin-polarised): from 4.8 min (6 steps) to 17 min (7 steps) on 16 vCPUs, summing to 66 min."]}}